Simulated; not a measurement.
{"formula": "Na3BaEu2BiSb2", "space_group": "Amm2", "property": "effective masses", "method": {"name": "r²SCAN+rVV10 without spin–orbit coupling or phonons, as the bare bands' conductivity masses, averaged over each edge's carriers at 300 K", "program": "The DFT code and BoltzTraP2 26.3.1", "known_error": "We have no test on magnets or on bands as narrow as its holes', whose masses depend strongly on the functional, and whose real carriers often hop as small polarons."}, "notes": ["A carrier's mass is the harmonic mean over directions.", "The distance to the next band is the least at one k-point, among the states within 0.1 eV of the edge.", "The moments are held in their order, which a real crystal may have lost at 300 K. Another order, even of nearly the same energy, can halve or double a heavy mass.", "Values are capped at 50 mₑ. A heavier mass is only rough, and the interpolation's noise can make it far too light.", "r²SCAN+rVV10 puts europium's filled 4f states too high, so the holes here may be theirs where a real crystal's aren't.", "The remaining notes are on the crystal's structure and ground state.", "r²SCAN can make the volume of a compound of divalent Eu 5% too small.", "r²SCAN puts europium's filled 4f states too high, so the real gap may be much wider than r²SCAN's.", "The ground state's two gaps alone don't show whether spin–orbit coupling has inverted the bands.", "With spin–orbit coupling a gap in r²SCAN+rVV10 is usually too narrow, unless the bands are inverted, so it needn't be nearer the real one than the gap without.", "r²SCAN+rVV10 can choose the wrong magnetic order, or give one to a crystal that really has none."], "caution": "Some of these results are doubtful; see the notes after them.", "values": {"electron_mass_mₑ": 0.29, "electron_masses_by_direction_mₑ": {"along a": 0.12, "along c": 0.86, "along b": 1.4}, "electron_density_of_states_mass_mₑ": 0.5, "effective_density_of_conduction_states_at_300_K_per_cm3": 9e+18, "distance_to_the_next_conduction_band_of_its_spin_eV": 0.33, "hole_mass_mₑ": 39, "hole_masses_by_direction_mₑ": {"along a": 20, "along c": 47, "along b": "over 50"}, "hole_density_of_states_mass_mₑ": 15, "effective_density_of_valence_states_at_300_K_per_cm3": 1.4e+21, "distance_to_the_next_valence_band_of_its_spin_eV": 0.0}, "structure": {"cell": {"a": 4.899, "b": 14.488, "c": 8.131}, "sites": [["Na", "2a", 0, 0, 0], ["Na", "4d", 0, 0.1218, 0.3661], ["Ba", "2b", 0.5, 0, 0.6743], ["Eu", "4e", 0.5, 0.2102, 0.0389], ["Bi", "2b", 0.5, 0, 0.234], ["Sb", "4d", 0, 0.1732, 0.7498]], "relaxed_in": "r²SCAN+rVV10", "starting_structure": "a calculated one from the Open Quantum Materials Database"}, "ground_state": {"method": "r²SCAN+rVV10", "program": "dft", "energy_above_hull_meV_per_atom": 8, "magnetic_order": "antiferromagnetic", "kind_of_order_is_decided_in_this_method": false}, "notes_on_the_results": {"notes": ["Spin–orbit coupling, which is left out, takes much of r²SCAN+rVV10's gap, so the real masses may be far from these, and even several times lighter.", "Holes: 20.0 mₑ along a, 47.4 along c and 190 along b, with a harmonic mean of 39.2. Their density-of-states mass, with all bands and valleys, is 14.8 mₑ. At the edge's own wavevector, the next band of its spin lies 0.02 eV lower. Among the states within 0.1 eV of the edge, that vertical distance falls to zero.", "The gap of these bands, 0.30 eV, is well under HSE06's, 1.23, so a light band's mass is probably too light.", "The magnetic cell is twice as large as the crystal's primitive cell. That folds the bands, so the next band can be the same one, brought from another wavevector.", "The remaining notes are on the crystal's structure and ground state.", "The magnetic order is undecided, since the lowest states are too close to rank with confidence.", "The gap depends on the order: in r²SCAN+rVV10 and on the same k-points, another state, with a net moment of 14.0 μB per formula unit, has no gap."]}, "run_times": {"this_property": ["r²SCAN+rVV10 single point with band energies, 6 runs (18 atoms, 160 k-points, spin-polarised): from 54 s (bands at 27 k-points) to 8.7 min (bands at 320 k-points) on 16 vCPUs, summing to 22 min.", "BoltzTraP2, band interpolation and Boltzmann transport (18 atoms, 32 bands, 456 irreducible k-points): 23 s on 4 vCPUs (Intel Xeon).", "Together these used 6.0 vCPU-hours."]}}